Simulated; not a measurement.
{"material": "amorphous Dy₀.₇Hf₀.₃O₁.₂N₀.₃ on GaN", "family": "amorphous insulators on GaN and silicon carbide", "design": {"channel": "GaN", "host": "Dy", "guest": "Hf", "share": 0.3, "nitrogen": 0.2}, "what": "one periodic stack of amorphous Dy₀.₇Hf₀.₃O₁.₂N₀.₃ and GaN(0001), with two interfaces", "formula": "Dy30Ga120Hf13H18N134O59", "method": "Quenched from the melt with the learned potential PET-MAD, and partly relaxed in r²SCAN (our DFT code) with the channel's inner planes held. The barriers use this stack's line-up, HSE06 edges for the channel, and dielectric-dependent PBE0 edges for the vibrating glass. The channel is two mirrored halves, whose backs are capped with hydrogen and face each other across a gap.", "check_against_measurements": {"summary": "Barriers for holes were compared with 18 photoemission values from three groups, mostly of simple oxides on GaN. A change of insulator within one group's values was 0.63 eV off, against 1.03 eV for predicting no change, but among the metal oxides alone it was hardly better than predicting no change. Barriers for electrons failed the same check (1.6 eV off, no better than no change), and oxynitrides, the interface's own dipole and the other properties are unchecked.", "properties": {"barrier for holes": {"bar": "missed, with an error in a change of 0.63 eV, where 0.5 was allowed and predicting no change gives 1.03", "least_change_taken_as_resolved": "0.65 eV"}}, "failed": {"barrier for electrons": "an error in a change of 1.63 eV, against a bar of 0.50 and 1.60 for predicting no change"}}, "known_limit": "Against 12 measured cases on GaN and SiC, ten of this method's conduction edges were within about 0.8 eV, as often high as low. MgO's was about 3 eV too low, and that of an oxide of Al and Ti 1.5 eV too high. So a change in the barrier for electrons between insulators was no better than predicting none. Where our DFT code holds a lanthanide's 4f shell in the core, it uses pslibrary's PAW files with an added f projector. That projector was set by agreement with VASP, so a repeat in VASP isn't wholly independent.", "caveats": ["The learned potential treated Dy as Y. DFT has Dy with its 4f shell in the core, so the edges leave out any 4f levels.", "By our own rule, a cell is partly crystallised if its cations' strongest Bragg peak is over half a perfect crystal's. Glassy ones have 0.15 to 0.4 of it, and some lie between.", "The hybrid's gaps of these glasses can miss those of real films by about 2 eV either way. Silica's is 9.9 eV against a measured 8.9 (Afanas'ev and Stesmans, 2000), and MgO's barriers on GaN are 2.3 eV for holes and 0.1 for electrons, against a measured 1.2 and 2.8 (Supardan and colleagues, 2019)."], "quench_ps": 13.8, "partly_crystallised": false, "strongest_bragg_peak_of_the_cations": 0.205, "barriers_ev": {"electrons": 1.192, "holes": -0.109}, "r2scan_gap_at_one_k_point_ev": 1.641, "largest_force_left_ev_angstrom": 0.147, "structure_from_learned_potential": {"lattice_angstrom": [[9.567, 5.524, 0.0], [-9.567, 5.524, 0.0], [0.0, 0.0, 47.248]], "sites_fractional": [["Ga", 0.0052, 0.5056, 0.5938], ["Ga", 0.1726, 0.8386, 0.5974], ["Ga", 0.004, 0.0026, 0.5858], ["Ga", 0.1729, 0.3415, 0.5912], ["Ga", 0.3377, 0.6716, 0.5931], ["Ga", 0.3387, 0.17, 0.5942], ["Ga", 0.5045, 0.5049, 0.5938], ["Ga", 0.6693, 0.832, 0.5924], ["Ga", 0.5054, 0.0065, 0.5945], ["Ga", 0.6738, 0.3391, 0.5952], ["Ga", 0.8391, 0.6697, 0.5962], ["Ga", 0.8368, 0.1708, 0.5942], ["N", 0.17, 0.6725, 0.5804], ["N", 0.3373, 0.0031, 0.5811], ["N", 0.1718, 0.1706, 0.5796], ["N", 0.3406, 0.5073, 0.5792], ["N", 0.5055, 0.8403, 0.5803], ["N", 0.5053, 0.3367, 0.5811], ["N", 0.6732, 0.6678, 0.5797], ["N", 0.8361, 0.0034, 0.5803], ["N", 0.6709, 0.1709, 0.5806], ["N", 0.8382, 0.5044, 0.5806], ["N", 0.0052, 0.8357, 0.5807], ["N", 0.0019, 0.3368, 0.5801], ["Ga", 0.1669, 0.6675, 0.5392], ["Ga", 0.3335, 0.9996, 0.5395], ["Ga", 0.1694, 0.1687, 0.5377], ["Ga", 0.3354, 0.5021, 0.5383], ["Ga", 0.5002, 0.8344, 0.5389], ["Ga", 0.5014, 0.3341, 0.5393], ["Ga", 0.6677, 0.6661, 0.5389], ["Ga", 0.8318, 0.0005, 0.5379], ["Ga", 0.6666, 0.1673, 0.5392], ["Ga", 0.8337, 0.5003, 0.5393], ["Ga", 0.0006, 0.8306, 0.5386], ["Ga", 0.9996, 0.3342, 0.5387], ["N", 0.0, 0.5, 0.5253], ["N", 0.1667, 0.8333, 0.5253], ["N", 0.0, 0.0, 0.5253], ["N", 0.1667, 0.3333, 0.5253], ["N", 0.3333, 0.6667, 0.5253], ["N", 0.3333, 0.1667, 0.5253], ["N", 0.5, 0.5, 0.5253], ["N", 0.6667, 0.8333, 0.5253], ["N", 0.5, 0.0, 0.5253], ["N", 0.6667, 0.3333, 0.5253], ["N", 0.8333, 0.6667, 0.5253], ["N", 0.8333, 0.1667, 0.5253], ["Ga", 0.0, 0.5, 0.4839], ["Ga", 0.1667, 0.8333, 0.4839], ["Ga", 0.0, 0.0, 0.4839], ["Ga", 0.1667, 0.3333, 0.4839], ["Ga", 0.3333, 0.6667, 0.4839], ["Ga", 0.3333, 0.1667, 0.4839], ["Ga", 0.5, 0.5, 0.4839], ["Ga", 0.6667, 0.8333, 0.4839], ["Ga", 0.5, 0.0, 0.4839], ["Ga", 0.6667, 0.3333, 0.4839], ["Ga", 0.8333, 0.6667, 0.4839], ["Ga", 0.8333, 0.1667, 0.4839], ["N", 0.1667, 0.6667, 0.4704], ["N", 0.3333, 1.0, 0.4704], ["N", 0.1667, 0.1667, 0.4704], ["N", 0.3333, 0.5, 0.4704], ["N", 0.5, 0.8333, 0.4704], ["N", 0.5, 0.3333, 0.4704], ["N", 0.6667, 0.6667, 0.4704], ["N", 0.8333, 1.0, 0.4704], ["N", 0.6667, 0.1667, 0.4704], ["N", 0.8333, 0.5, 0.4704], ["N", 0.0, 0.8333, 0.4704], ["N", 1.0, 0.3333, 0.4704], ["Ga", 0.1667, 0.6667, 0.4289], ["Ga", 0.3333, 1.0, 0.4289], ["Ga", 0.1667, 0.1667, 0.4289], ["Ga", 0.3333, 0.5, 0.4289], ["Ga", 0.5, 0.8333, 0.4289], ["Ga", 0.5, 0.3333, 0.4289], ["Ga", 0.6667, 0.6667, 0.4289], ["Ga", 0.8333, 1.0, 0.4289], ["Ga", 0.6667, 0.1667, 0.4289], ["Ga", 0.8333, 0.5, 0.4289], ["Ga", 0.0, 0.8333, 0.4289], ["Ga", 1.0, 0.3333, 0.4289], ["N", 0.0, 0.5, 0.4154], ["N", 0.1667, 0.8333, 0.4154], ["N", 0.0, 0.0, 0.4154], ["N", 0.1667, 0.3333, 0.4154], ["N", 0.3333, 0.6667, 0.4154], ["N", 0.3333, 0.1667, 0.4154], ["N", 0.5, 0.5, 0.4154], ["N", 0.6667, 0.8333, 0.4154], ["N", 0.5, 0.0, 0.4154], ["N", 0.6667, 0.3333, 0.4154], ["N", 0.8333, 0.6667, 0.4154], ["N", 0.8333, 0.1667, 0.4154], ["Ga", 0.0, 0.5, 0.374], ["Ga", 0.1667, 0.8333, 0.374], ["Ga", 0.0, 0.0, 0.374], ["Ga", 0.1667, 0.3333, 0.374], ["Ga", 0.3333, 0.6667, 0.374], ["Ga", 0.3333, 0.1667, 0.374], ["Ga", 0.5, 0.5, 0.374], ["Ga", 0.6667, 0.8333, 0.374], ["Ga", 0.5, 0.0, 0.374], ["Ga", 0.6667, 0.3333, 0.374], ["Ga", 0.8333, 0.6667, 0.374], ["Ga", 0.8333, 0.1667, 0.374], ["N", 0.1667, 0.6667, 0.3604], ["N", 0.3333, 1.0, 0.3604], ["N", 0.1667, 0.1667, 0.3604], ["N", 0.3333, 0.5, 0.3604], ["N", 0.5, 0.8333, 0.3604], ["N", 0.5, 0.3333, 0.3604], ["N", 0.6667, 0.6667, 0.3604], ["N", 0.8333, 1.0, 0.3604], ["N", 0.6667, 0.1667, 0.3604], ["N", 0.8333, 0.5, 0.3604], ["N", 0.0, 0.8333, 0.3604], ["N", 1.0, 0.3333, 0.3604], ["H", 0.3333, 1.0, 0.3388], ["H", 0.1667, 0.1667, 0.3388], ["H", 0.3333, 0.5, 0.3388], ["H", 0.5, 0.8333, 0.3388], ["H", 0.6667, 0.6667, 0.3388], ["H", 0.6667, 0.1667, 0.3388], ["H", 0.8333, 0.5, 0.3388], ["H", 0.0, 0.8333, 0.3388], ["H", 1.0, 0.3333, 0.3388], ["Ga", 0.9907, 0.4998, 0.9993], ["Ga", 0.1611, 0.8241, 0.0014], ["Ga", 0.9716, 0.9589, 0.9956], ["Ga", 0.1559, 0.3258, 0.9985], ["Ga", 0.3245, 0.656, 0.9953], ["Ga", 0.3229, 0.1602, 0.0078], ["Ga", 0.5013, 0.496, 0.9956], ["Ga", 0.6527, 0.8304, 0.9996], ["Ga", 0.4969, 0.0049, 0.9997], ["Ga", 0.6634, 0.33, 0.0075], ["Ga", 0.8305, 0.6778, 0.9984], ["Ga", 0.8327, 0.1613, 0.0003], ["N", 0.163, 0.6579, 0.0129], ["N", 0.3279, 0.9958, 0.0143], ["N", 0.1494, 0.1513, 0.0105], ["N", 0.3303, 0.4916, 0.0111], ["N", 0.4847, 0.8303, 0.0125], ["N", 0.4935, 0.3273, 0.0141], ["N", 0.6573, 0.6639, 0.0129], ["N", 0.8276, 0.9918, 0.0129], ["N", 0.6667, 0.1645, 0.0148], ["N", 0.8249, 0.504, 0.0132], ["N", 0.001, 0.8255, 0.0164], ["N", 0.9947, 0.3331, 0.0132], ["Ga", 0.1674, 0.6653, 0.0543], ["Ga", 0.3327, 0.9973, 0.056], ["Ga", 0.1611, 0.1644, 0.0547], ["Ga", 0.3337, 0.5, 0.0532], ["Ga", 0.4973, 0.8316, 0.0541], ["Ga", 0.4995, 0.3352, 0.0564], ["Ga", 0.6656, 0.6663, 0.0541], ["Ga", 0.833, 0.9981, 0.0544], ["Ga", 0.667, 0.1646, 0.0562], ["Ga", 0.8351, 0.5037, 0.0554], ["Ga", 0.0004, 0.8333, 0.056], ["Ga", 0.9996, 0.3339, 0.0546], ["N", 0.0, 0.5, 0.0685], ["N", 0.1667, 0.8333, 0.0685], ["N", 0.0, 0.0, 0.0685], ["N", 0.1667, 0.3333, 0.0685], ["N", 0.3333, 0.6667, 0.0685], ["N", 0.3333, 0.1667, 0.0685], ["N", 0.5, 0.5, 0.0685], ["N", 0.6667, 0.8333, 0.0685], ["N", 0.5, 0.0, 0.0685], ["N", 0.6667, 0.3333, 0.0685], ["N", 0.8333, 0.6667, 0.0685], ["N", 0.8333, 0.1667, 0.0685], ["Ga", 0.0, 0.5, 0.1099], ["Ga", 0.1667, 0.8333, 0.1099], ["Ga", 0.0, 0.0, 0.1099], ["Ga", 0.1667, 0.3333, 0.1099], ["Ga", 0.3333, 0.6667, 0.1099], ["Ga", 0.3333, 0.1667, 0.1099], ["Ga", 0.5, 0.5, 0.1099], ["Ga", 0.6667, 0.8333, 0.1099], ["Ga", 0.5, 0.0, 0.1099], ["Ga", 0.6667, 0.3333, 0.1099], ["Ga", 0.8333, 0.6667, 0.1099], ["Ga", 0.8333, 0.1667, 0.1099], ["N", 0.1667, 0.6667, 0.1235], ["N", 0.3333, 1.0, 0.1235], ["N", 0.1667, 0.1667, 0.1235], ["N", 0.3333, 0.5, 0.1235], ["N", 0.5, 0.8333, 0.1235], ["N", 0.5, 0.3333, 0.1235], ["N", 0.6667, 0.6667, 0.1235], ["N", 0.8333, 1.0, 0.1235], ["N", 0.6667, 0.1667, 0.1235], ["N", 0.8333, 0.5, 0.1235], ["N", 0.0, 0.8333, 0.1235], ["N", 1.0, 0.3333, 0.1235], ["Ga", 0.1667, 0.6667, 0.1649], ["Ga", 0.3333, 1.0, 0.1649], ["Ga", 0.1667, 0.1667, 0.1649], ["Ga", 0.3333, 0.5, 0.1649], ["Ga", 0.5, 0.8333, 0.1649], ["Ga", 0.5, 0.3333, 0.1649], ["Ga", 0.6667, 0.6667, 0.1649], ["Ga", 0.8333, 1.0, 0.1649], ["Ga", 0.6667, 0.1667, 0.1649], ["Ga", 0.8333, 0.5, 0.1649], ["Ga", 0.0, 0.8333, 0.1649], ["Ga", 1.0, 0.3333, 0.1649], ["N", 0.0, 0.5, 0.1785], ["N", 0.1667, 0.8333, 0.1785], ["N", 0.0, 0.0, 0.1785], ["N", 0.1667, 0.3333, 0.1785], ["N", 0.3333, 0.6667, 0.1785], ["N", 0.3333, 0.1667, 0.1785], ["N", 0.5, 0.5, 0.1785], ["N", 0.6667, 0.8333, 0.1785], ["N", 0.5, 0.0, 0.1785], ["N", 0.6667, 0.3333, 0.1785], ["N", 0.8333, 0.6667, 0.1785], ["N", 0.8333, 0.1667, 0.1785], ["Ga", 0.0, 0.5, 0.2199], ["Ga", 0.1667, 0.8333, 0.2199], ["Ga", 0.0, 0.0, 0.2199], ["Ga", 0.1667, 0.3333, 0.2199], ["Ga", 0.3333, 0.6667, 0.2199], ["Ga", 0.3333, 0.1667, 0.2199], ["Ga", 0.5, 0.5, 0.2199], ["Ga", 0.6667, 0.8333, 0.2199], ["Ga", 0.5, 0.0, 0.2199], ["Ga", 0.6667, 0.3333, 0.2199], ["Ga", 0.8333, 0.6667, 0.2199], ["Ga", 0.8333, 0.1667, 0.2199], ["N", 0.1667, 0.6667, 0.2334], ["N", 0.3333, 1.0, 0.2334], ["N", 0.1667, 0.1667, 0.2334], ["N", 0.3333, 0.5, 0.2334], ["N", 0.5, 0.8333, 0.2334], ["N", 0.5, 0.3333, 0.2334], ["N", 0.6667, 0.6667, 0.2334], ["N", 0.8333, 1.0, 0.2334], ["N", 0.6667, 0.1667, 0.2334], ["N", 0.8333, 0.5, 0.2334], ["N", 0.0, 0.8333, 0.2334], ["N", 1.0, 0.3333, 0.2334], ["H", 0.3333, 1.0, 0.255], ["H", 0.1667, 0.1667, 0.255], ["H", 0.3333, 0.5, 0.255], ["H", 0.5, 0.8333, 0.255], ["H", 0.6667, 0.6667, 0.255], ["H", 0.6667, 0.1667, 0.255], ["H", 0.8333, 0.5, 0.255], ["H", 0.0, 0.8333, 0.255], ["H", 1.0, 0.3333, 0.255], ["O", 0.418, 0.516, 0.7666], ["Hf", 0.9355, 0.5646, 0.8146], ["Dy", 0.3427, 0.5422, 0.7148], ["Dy", 0.8607, 0.7021, 0.748], ["Dy", 0.5927, 0.0876, 0.7277], ["O", 0.2164, 0.2449, 0.8635], ["O", 0.7559, 0.94, 0.91], ["O", 0.017, 0.5145, 0.634], ["O", 0.8158, 0.827, 0.6796], ["O", 0.7952, 0.2521, 0.7416], ["O", 0.9839, 0.4377, 0.8413], ["O", 0.1374, 0.3554, 0.7355], ["O", 0.9221, 0.9664, 0.7293], ["O", 0.1682, 0.8243, 0.9625], ["O", 0.3225, 0.5059, 0.9022], ["Hf", 0.2085, 0.0787, 0.8831], ["O", 0.3375, 0.1746, 0.6333], ["N", 0.2582, 0.6658, 0.7406], ["Dy", 0.6101, 0.3583, 0.9259], ["O", 0.7016, 0.2714, 0.8054], ["Hf", 0.6726, 0.6608, 0.6557], ["O", 0.2014, 0.1256, 0.7708], ["O", 0.3652, 0.9735, 0.7454], ["Dy", 0.321, 0.3777, 0.9361], ["Dy", 0.0153, 0.8511, 0.6677], ["O", 0.7065, 0.3417, 0.6342], ["O", 0.6699, 0.7104, 0.7376], ["N", 0.5471, 0.2742, 0.7506], ["N", 0.861, 0.3422, 0.6819], ["Dy", 0.8338, 0.3763, 0.8766], ["Dy", 0.5208, 0.8411, 0.6577], ["O", 0.5063, 0.0753, 0.963], ["O", 0.7482, 0.2715, 0.9185], ["Dy", 0.1535, 0.1573, 0.8193], ["O", 0.6301, 0.9303, 0.743], ["N", 0.7502, 0.5788, 0.9115], ["Hf", 0.7033, 0.1883, 0.6599], ["N", 0.0893, 0.7601, 0.8198], ["Dy", 0.7034, 0.7389, 0.936], ["O", 0.0293, 0.9725, 0.8596], ["Dy", 0.9902, 0.4427, 0.7231], ["O", 0.7393, 0.1568, 0.8538], ["Dy", 0.3181, 0.981, 0.9364], ["N", 0.8829, 0.8024, 0.9651], ["O", 0.1237, 0.2005, 0.6803], ["Hf", 0.7327, 0.8789, 0.7131], ["Dy", 0.5027, 0.7176, 0.8414], ["O", 0.1885, 0.5107, 0.682], ["Dy", 0.5333, 0.748, 0.7694], ["O", 0.1358, 0.888, 0.905], ["Dy", 0.9862, 0.6864, 0.9338], ["Hf", 0.6671, 0.5565, 0.871], ["O", 0.5395, 0.6971, 0.6866], ["Dy", 0.862, 0.809, 0.8288], ["O", 0.5057, 0.5074, 0.6331], ["O", 0.3136, 0.6879, 0.8654], ["O", 0.685, 0.5091, 0.6794], ["O", 0.1378, 0.3395, 0.8151], ["Dy", 0.6486, 0.0211, 0.9358], ["O", 0.4144, 0.8764, 0.9157], ["O", 0.9158, 0.0568, 0.8215], ["O", 0.1947, 0.9789, 0.6971], ["Hf", 0.8572, 0.5119, 0.6614], ["Dy", 0.2012, 0.479, 0.7775], ["O", 0.9556, 0.5044, 0.9612], ["Dy", 0.8609, 0.0497, 0.8727], ["O", 0.7115, 0.7733, 0.862], ["N", 0.8446, 0.6687, 0.636], ["O", 0.6025, 0.3393, 0.8751], ["O", 0.4945, 0.5219, 0.8435], ["Dy", 0.3303, 0.3346, 0.6571], ["N", 0.9759, 0.4572, 0.7794], ["Hf", 0.2135, 0.809, 0.7205], ["O", 0.084, 0.7896, 0.7517], ["Dy", 0.3499, 0.0275, 0.6621], ["O", 0.7908, 0.4958, 0.7296], ["O", 0.3407, 0.6906, 0.6318], ["N", 0.1771, 0.8455, 0.6371], ["O", 0.1338, 0.3102, 0.9594], ["Hf", 0.5833, 0.3723, 0.7115], ["Dy", 0.8875, 0.2441, 0.8139], ["Hf", 0.3848, 0.1347, 0.7745], ["O", 0.6188, 0.8428, 0.9618], ["O", 0.9859, 0.2741, 0.8899], ["Dy", 0.5281, 0.1646, 0.8381], ["O", 0.1864, 0.3507, 0.6291], ["Dy", 0.1276, 0.1444, 0.7248], ["O", 0.6629, 0.8108, 0.6308], ["Hf", 0.7581, 0.3772, 0.768], ["O", 0.4211, 0.2581, 0.8103], ["N", 0.7817, 0.5683, 0.7872], ["Hf", 0.2914, 0.6634, 0.9155], ["Dy", 0.1697, 0.7751, 0.8653], ["O", 0.6504, 0.7397, 0.8047], ["O", 0.3015, 0.6206, 0.9564], ["O", 0.8386, 0.1686, 0.6335], ["Dy", 0.549, 0.4881, 0.7993], ["O", 0.4091, 0.0095, 0.8025], ["N", 0.828, 0.5884, 0.8488], ["Dy", 0.2486, 0.8029, 0.7859], ["O", 0.3411, 0.8329, 0.6833], ["O", 0.5242, 0.0273, 0.635], ["Dy", 0.1719, 0.4242, 0.8644], ["O", 0.5477, 0.1973, 0.6891], ["Hf", 0.183, 0.6743, 0.6573], ["Dy", 0.0302, 0.3098, 0.6601], ["O", 0.4076, 0.3756, 0.7033], ["N", 0.0871, 0.589, 0.9041], ["O", 0.3621, 0.6957, 0.8017], ["N", 0.5285, 0.475, 0.9566], ["O", 0.6699, 0.0171, 0.6872], ["N", 0.0308, 0.666, 0.6873], ["Dy", 0.9703, 0.343, 0.9366], ["O", 0.3231, 0.0253, 0.8614], ["O", 0.3368, 0.189, 0.9191], ["O", 0.8284, 0.1615, 0.9619]]}, "structure_after_r2scan": {"lattice_angstrom": [[9.567, 5.524, 0.0], [-9.567, 5.524, 0.0], [0.0, 0.0, 47.248]], "sites_fractional": [["Ga", 0.0051, 0.5048, 0.5944], ["Ga", 0.1717, 0.8374, 0.5985], ["Ga", 0.0043, 0.002, 0.5864], ["Ga", 0.1744, 0.3416, 0.5917], ["Ga", 0.3373, 0.6706, 0.5938], ["Ga", 0.3395, 0.1699, 0.5948], ["Ga", 0.5057, 0.5034, 0.5928], ["Ga", 0.669, 0.8306, 0.5931], ["Ga", 0.5058, 0.0045, 0.5953], ["Ga", 0.6739, 0.3373, 0.5955], ["Ga", 0.8393, 0.6689, 0.5971], ["Ga", 0.8372, 0.1693, 0.5945], ["N", 0.1699, 0.6715, 0.5808], ["N", 0.3378, 0.0024, 0.5817], ["N", 0.1725, 0.1704, 0.58], ["N", 0.3412, 0.5075, 0.5791], ["N", 0.5053, 0.8387, 0.5806], ["N", 0.5059, 0.3347, 0.5808], ["N", 0.6745, 0.6681, 0.5797], ["N", 0.836, 0.0021, 0.5804], ["N", 0.6712, 0.1694, 0.5809], ["N", 0.8383, 0.5032, 0.581], ["N", 0.0054, 0.835, 0.5809], ["N", 0.0028, 0.3362, 0.5805], ["Ga", 0.167, 0.6676, 0.5397], ["Ga", 0.3336, 0.9994, 0.5401], ["Ga", 0.1695, 0.1687, 0.5381], ["Ga", 0.3353, 0.5023, 0.5384], ["Ga", 0.5001, 0.8344, 0.5393], ["Ga", 0.5015, 0.3335, 0.5394], ["Ga", 0.6682, 0.6665, 0.539], ["Ga", 0.8317, 0.0003, 0.5383], ["Ga", 0.6665, 0.1671, 0.5395], ["Ga", 0.8337, 0.5004, 0.5397], ["Ga", 0.0006, 0.8304, 0.539], ["Ga", 0.9997, 0.3343, 0.5391], ["N", 0.0, 0.5, 0.5253], ["N", 0.1667, 0.8333, 0.5253], ["N", 0.0, 0.0, 0.5253], ["N", 0.1667, 0.3333, 0.5253], ["N", 0.3333, 0.6667, 0.5253], ["N", 0.3333, 0.1667, 0.5253], ["N", 0.5, 0.5, 0.5253], ["N", 0.6667, 0.8333, 0.5253], ["N", 0.5, 0.0, 0.5253], ["N", 0.6667, 0.3333, 0.5253], ["N", 0.8333, 0.6667, 0.5253], ["N", 0.8333, 0.1667, 0.5253], ["Ga", 0.0, 0.5, 0.4839], ["Ga", 0.1667, 0.8333, 0.4839], ["Ga", 0.0, 0.0, 0.4839], ["Ga", 0.1667, 0.3333, 0.4839], ["Ga", 0.3333, 0.6667, 0.4839], ["Ga", 0.3333, 0.1667, 0.4839], ["Ga", 0.5, 0.5, 0.4839], ["Ga", 0.6667, 0.8333, 0.4839], ["Ga", 0.5, 0.0, 0.4839], ["Ga", 0.6667, 0.3333, 0.4839], ["Ga", 0.8333, 0.6667, 0.4839], ["Ga", 0.8333, 0.1667, 0.4839], ["N", 0.1667, 0.6667, 0.4704], ["N", 0.3333, 1.0, 0.4704], ["N", 0.1667, 0.1667, 0.4704], ["N", 0.3333, 0.5, 0.4704], ["N", 0.5, 0.8333, 0.4704], ["N", 0.5, 0.3333, 0.4704], ["N", 0.6667, 0.6667, 0.4704], ["N", 0.8333, 1.0, 0.4704], ["N", 0.6667, 0.1667, 0.4704], ["N", 0.8333, 0.5, 0.4704], ["N", 0.0, 0.8333, 0.4704], ["N", 1.0, 0.3333, 0.4704], ["Ga", 0.1667, 0.6667, 0.4289], ["Ga", 0.3333, 1.0, 0.4289], ["Ga", 0.1667, 0.1667, 0.4289], ["Ga", 0.3333, 0.5, 0.4289], ["Ga", 0.5, 0.8333, 0.4289], ["Ga", 0.5, 0.3333, 0.4289], ["Ga", 0.6667, 0.6667, 0.4289], ["Ga", 0.8333, 1.0, 0.4289], ["Ga", 0.6667, 0.1667, 0.4289], ["Ga", 0.8333, 0.5, 0.4289], ["Ga", 0.0, 0.8333, 0.4289], ["Ga", 1.0, 0.3333, 0.4289], ["N", 0.0, 0.5, 0.4154], ["N", 0.1667, 0.8333, 0.4154], ["N", 0.0, 0.0, 0.4154], ["N", 0.1667, 0.3333, 0.4154], ["N", 0.3333, 0.6667, 0.4154], ["N", 0.3333, 0.1667, 0.4154], ["N", 0.5, 0.5, 0.4154], ["N", 0.6667, 0.8333, 0.4154], ["N", 0.5, 0.0, 0.4154], ["N", 0.6667, 0.3333, 0.4154], ["N", 0.8333, 0.6667, 0.4154], ["N", 0.8333, 0.1667, 0.4154], ["Ga", 0.0, 0.5, 0.374], ["Ga", 0.1667, 0.8333, 0.374], ["Ga", 0.0, 0.0, 0.374], ["Ga", 0.1667, 0.3333, 0.374], ["Ga", 0.3333, 0.6667, 0.374], ["Ga", 0.3333, 0.1667, 0.374], ["Ga", 0.5, 0.5, 0.374], ["Ga", 0.6667, 0.8333, 0.374], ["Ga", 0.5, 0.0, 0.374], ["Ga", 0.6667, 0.3333, 0.374], ["Ga", 0.8333, 0.6667, 0.374], ["Ga", 0.8333, 0.1667, 0.374], ["N", 0.1667, 0.6667, 0.3604], ["N", 0.3333, 1.0, 0.3604], ["N", 0.1667, 0.1667, 0.3604], ["N", 0.3333, 0.5, 0.3604], ["N", 0.5, 0.8333, 0.3604], ["N", 0.5, 0.3333, 0.3604], ["N", 0.6667, 0.6667, 0.3604], ["N", 0.8333, 1.0, 0.3604], ["N", 0.6667, 0.1667, 0.3604], ["N", 0.8333, 0.5, 0.3604], ["N", 0.0, 0.8333, 0.3604], ["N", 1.0, 0.3333, 0.3604], ["H", 0.3333, 1.0, 0.3388], ["H", 0.1667, 0.1667, 0.3388], ["H", 0.3333, 0.5, 0.3388], ["H", 0.5, 0.8333, 0.3388], ["H", 0.6667, 0.6667, 0.3388], ["H", 0.6667, 0.1667, 0.3388], ["H", 0.8333, 0.5, 0.3388], ["H", 0.0, 0.8333, 0.3388], ["H", 1.0, 0.3333, 0.3388], ["Ga", 0.9914, 0.5016, 0.9995], ["Ga", 0.1623, 0.8266, 0.0012], ["Ga", 0.9753, 0.9639, 0.9955], ["Ga", 0.158, 0.3285, 0.9985], ["Ga", 0.3258, 0.6584, 0.9958], ["Ga", 0.3273, 0.1643, 0.0066], ["Ga", 0.499, 0.4919, 0.9959], ["Ga", 0.6552, 0.831, 0.9976], ["Ga", 0.4986, 0.0065, 0.9997], ["Ga", 0.6629, 0.3324, 0.0064], ["Ga", 0.8328, 0.6817, 0.9978], ["Ga", 0.8337, 0.1634, 0.0002], ["N", 0.1639, 0.6602, 0.0131], ["N", 0.3295, 0.9979, 0.0141], ["N", 0.1525, 0.1541, 0.0105], ["N", 0.331, 0.494, 0.0115], ["N", 0.4889, 0.8323, 0.0119], ["N", 0.495, 0.3286, 0.0156], ["N", 0.6577, 0.6645, 0.0121], ["N", 0.828, 0.9928, 0.0126], ["N", 0.6677, 0.1671, 0.0146], ["N", 0.8257, 0.506, 0.013], ["N", 0.0022, 0.8279, 0.0163], ["N", 0.9962, 0.335, 0.0133], ["Ga", 0.1674, 0.6656, 0.0543], ["Ga", 0.3328, 0.998, 0.0556], ["Ga", 0.1615, 0.1643, 0.0542], ["Ga", 0.3338, 0.5001, 0.0532], ["Ga", 0.4981, 0.832, 0.0536], ["Ga", 0.4996, 0.3349, 0.0566], ["Ga", 0.6654, 0.6665, 0.0535], ["Ga", 0.8327, 0.9978, 0.0539], ["Ga", 0.6671, 0.1654, 0.0557], ["Ga", 0.8345, 0.5037, 0.055], ["Ga", 0.0003, 0.8333, 0.0558], ["Ga", 0.9998, 0.3342, 0.0544], ["N", 0.0, 0.5, 0.0685], ["N", 0.1667, 0.8333, 0.0685], ["N", 0.0, 0.0, 0.0685], ["N", 0.1667, 0.3333, 0.0685], ["N", 0.3333, 0.6667, 0.0685], ["N", 0.3333, 0.1667, 0.0685], ["N", 0.5, 0.5, 0.0685], ["N", 0.6667, 0.8333, 0.0685], ["N", 0.5, 0.0, 0.0685], ["N", 0.6667, 0.3333, 0.0685], ["N", 0.8333, 0.6667, 0.0685], ["N", 0.8333, 0.1667, 0.0685], ["Ga", 0.0, 0.5, 0.1099], ["Ga", 0.1667, 0.8333, 0.1099], ["Ga", 0.0, 0.0, 0.1099], ["Ga", 0.1667, 0.3333, 0.1099], ["Ga", 0.3333, 0.6667, 0.1099], ["Ga", 0.3333, 0.1667, 0.1099], ["Ga", 0.5, 0.5, 0.1099], ["Ga", 0.6667, 0.8333, 0.1099], ["Ga", 0.5, 0.0, 0.1099], ["Ga", 0.6667, 0.3333, 0.1099], ["Ga", 0.8333, 0.6667, 0.1099], ["Ga", 0.8333, 0.1667, 0.1099], ["N", 0.1667, 0.6667, 0.1235], ["N", 0.3333, 1.0, 0.1235], ["N", 0.1667, 0.1667, 0.1235], ["N", 0.3333, 0.5, 0.1235], ["N", 0.5, 0.8333, 0.1235], ["N", 0.5, 0.3333, 0.1235], ["N", 0.6667, 0.6667, 0.1235], ["N", 0.8333, 1.0, 0.1235], ["N", 0.6667, 0.1667, 0.1235], ["N", 0.8333, 0.5, 0.1235], ["N", 0.0, 0.8333, 0.1235], ["N", 1.0, 0.3333, 0.1235], ["Ga", 0.1667, 0.6667, 0.1649], ["Ga", 0.3333, 1.0, 0.1649], ["Ga", 0.1667, 0.1667, 0.1649], ["Ga", 0.3333, 0.5, 0.1649], ["Ga", 0.5, 0.8333, 0.1649], ["Ga", 0.5, 0.3333, 0.1649], ["Ga", 0.6667, 0.6667, 0.1649], ["Ga", 0.8333, 1.0, 0.1649], ["Ga", 0.6667, 0.1667, 0.1649], ["Ga", 0.8333, 0.5, 0.1649], ["Ga", 0.0, 0.8333, 0.1649], ["Ga", 1.0, 0.3333, 0.1649], ["N", 0.0, 0.5, 0.1785], ["N", 0.1667, 0.8333, 0.1785], ["N", 0.0, 0.0, 0.1785], ["N", 0.1667, 0.3333, 0.1785], ["N", 0.3333, 0.6667, 0.1785], ["N", 0.3333, 0.1667, 0.1785], ["N", 0.5, 0.5, 0.1785], ["N", 0.6667, 0.8333, 0.1785], ["N", 0.5, 0.0, 0.1785], ["N", 0.6667, 0.3333, 0.1785], ["N", 0.8333, 0.6667, 0.1785], ["N", 0.8333, 0.1667, 0.1785], ["Ga", 0.0, 0.5, 0.2199], ["Ga", 0.1667, 0.8333, 0.2199], ["Ga", 0.0, 0.0, 0.2199], ["Ga", 0.1667, 0.3333, 0.2199], ["Ga", 0.3333, 0.6667, 0.2199], ["Ga", 0.3333, 0.1667, 0.2199], ["Ga", 0.5, 0.5, 0.2199], ["Ga", 0.6667, 0.8333, 0.2199], ["Ga", 0.5, 0.0, 0.2199], ["Ga", 0.6667, 0.3333, 0.2199], ["Ga", 0.8333, 0.6667, 0.2199], ["Ga", 0.8333, 0.1667, 0.2199], ["N", 0.1667, 0.6667, 0.2334], ["N", 0.3333, 1.0, 0.2334], ["N", 0.1667, 0.1667, 0.2334], ["N", 0.3333, 0.5, 0.2334], ["N", 0.5, 0.8333, 0.2334], ["N", 0.5, 0.3333, 0.2334], ["N", 0.6667, 0.6667, 0.2334], ["N", 0.8333, 1.0, 0.2334], ["N", 0.6667, 0.1667, 0.2334], ["N", 0.8333, 0.5, 0.2334], ["N", 0.0, 0.8333, 0.2334], ["N", 1.0, 0.3333, 0.2334], ["H", 0.3333, 1.0, 0.255], ["H", 0.1667, 0.1667, 0.255], ["H", 0.3333, 0.5, 0.255], ["H", 0.5, 0.8333, 0.255], ["H", 0.6667, 0.6667, 0.255], ["H", 0.6667, 0.1667, 0.255], ["H", 0.8333, 0.5, 0.255], ["H", 0.0, 0.8333, 0.255], ["H", 1.0, 0.3333, 0.255], ["O", 0.4287, 0.5194, 0.7679], ["Hf", 0.9379, 0.5699, 0.8143], ["Dy", 0.341, 0.5396, 0.7151], ["Dy", 0.8623, 0.6963, 0.7467], ["Dy", 0.5954, 0.0871, 0.7284], ["O", 0.196, 0.2346, 0.8646], ["O", 0.7801, 0.9691, 0.9096], ["O", 0.0168, 0.5126, 0.6344], ["O", 0.8036, 0.8215, 0.6813], ["O", 0.8003, 0.2516, 0.7412], ["O", 0.9901, 0.4484, 0.8418], ["O", 0.1448, 0.3598, 0.7363], ["O", 0.9479, 0.9846, 0.7295], ["O", 0.1688, 0.8281, 0.9625], ["O", 0.3255, 0.5056, 0.9031], ["Hf", 0.2011, 0.0704, 0.883], ["O", 0.3397, 0.1781, 0.6339], ["N", 0.2762, 0.6745, 0.7418], ["Dy", 0.6162, 0.3617, 0.9262], ["O", 0.7027, 0.271, 0.8051], ["Hf", 0.6676, 0.6554, 0.656], ["O", 0.2129, 0.1348, 0.7716], ["O", 0.3665, 0.9736, 0.7472], ["Dy", 0.3147, 0.362, 0.935], ["Dy", 0.0112, 0.8477, 0.6701], ["O", 0.7051, 0.3361, 0.6343], ["O", 0.6814, 0.7266, 0.7367], ["N", 0.5516, 0.2673, 0.7504], ["N", 0.8586, 0.3384, 0.6818], ["Dy", 0.8379, 0.3809, 0.8768], ["Dy", 0.5186, 0.8327, 0.6597], ["O", 0.5078, 0.0733, 0.9629], ["O", 0.7526, 0.2731, 0.919], ["Dy", 0.1614, 0.169, 0.8184], ["O", 0.647, 0.9426, 0.7456], ["N", 0.753, 0.582, 0.9122], ["Hf", 0.7035, 0.1829, 0.6601], ["N", 0.0897, 0.7648, 0.8212], ["Dy", 0.7353, 0.7745, 0.9311], ["O", 0.0128, 0.9615, 0.8634], ["Dy", 0.992, 0.4407, 0.7227], ["O", 0.7515, 0.1714, 0.8541], ["Dy", 0.3203, 0.9804, 0.9359], ["N", 0.8889, 0.8117, 0.965], ["O", 0.1288, 0.2069, 0.6801], ["Hf", 0.7603, 0.9062, 0.7158], ["Dy", 0.506, 0.7197, 0.8419], ["O", 0.1768, 0.5084, 0.684], ["Dy", 0.5388, 0.751, 0.7696], ["O", 0.1376, 0.8817, 0.9046], ["Dy", 0.9901, 0.6859, 0.9332], ["Hf", 0.6598, 0.5528, 0.8716], ["O", 0.5046, 0.6508, 0.6814], ["Dy", 0.8647, 0.8118, 0.8317], ["O", 0.5111, 0.5026, 0.6314], ["O", 0.3186, 0.6881, 0.8661], ["O", 0.6765, 0.5005, 0.6791], ["O", 0.1465, 0.3506, 0.8159], ["Dy", 0.6545, 0.0321, 0.935], ["O", 0.4198, 0.8786, 0.9153], ["O", 0.9284, 0.0689, 0.8224], ["O", 0.1991, 0.9798, 0.6975], ["Hf", 0.8534, 0.5081, 0.6619], ["Dy", 0.2088, 0.4867, 0.7779], ["O", 0.9544, 0.506, 0.9616], ["Dy", 0.8848, 0.0778, 0.8721], ["O", 0.7046, 0.7635, 0.865], ["N", 0.8457, 0.6681, 0.6368], ["O", 0.5996, 0.3377, 0.8772], ["O", 0.4851, 0.5196, 0.8449], ["Dy", 0.3384, 0.3426, 0.6577], ["N", 0.9798, 0.4565, 0.7802], ["Hf", 0.2211, 0.8107, 0.7219], ["O", 0.0849, 0.778, 0.7522], ["Dy", 0.3488, 0.0265, 0.6622], ["O", 0.788, 0.4902, 0.7287], ["O", 0.3373, 0.691, 0.6324], ["N", 0.1722, 0.8447, 0.6382], ["O", 0.1351, 0.3131, 0.9596], ["Hf", 0.5796, 0.3633, 0.7116], ["Dy", 0.896, 0.2557, 0.8137], ["Hf", 0.3926, 0.1383, 0.7758], ["O", 0.6285, 0.8457, 0.9595], ["O", 0.9924, 0.2906, 0.8903], ["Dy", 0.5333, 0.1703, 0.8386], ["O", 0.1933, 0.3559, 0.6294], ["Dy", 0.1566, 0.1629, 0.7242], ["O", 0.6604, 0.8087, 0.6313], ["Hf", 0.7618, 0.3766, 0.7677], ["O", 0.4293, 0.2638, 0.8115], ["N", 0.7852, 0.5679, 0.7854], ["Hf", 0.2973, 0.6641, 0.916], ["Dy", 0.1809, 0.7787, 0.8656], ["O", 0.6539, 0.7419, 0.8062], ["O", 0.303, 0.6283, 0.9572], ["O", 0.841, 0.1656, 0.6336], ["Dy", 0.5603, 0.4959, 0.801], ["O", 0.4128, 0.0115, 0.8042], ["N", 0.8092, 0.5788, 0.8464], ["Dy", 0.2532, 0.807, 0.787], ["O", 0.3398, 0.8306, 0.6836], ["O", 0.5229, 0.0204, 0.6355], ["Dy", 0.1798, 0.4337, 0.8643], ["O", 0.5467, 0.1907, 0.6891], ["Hf", 0.1802, 0.6734, 0.6583], ["Dy", 0.0327, 0.3118, 0.6598], ["O", 0.3962, 0.3553, 0.7059], ["N", 0.0931, 0.5895, 0.905], ["O", 0.3666, 0.6998, 0.8023], ["N", 0.509, 0.4348, 0.959], ["O", 0.6721, 0.013, 0.6883], ["N", 0.0261, 0.6636, 0.6882], ["Dy", 0.9747, 0.3491, 0.9366], ["O", 0.3216, 0.026, 0.8609], ["O", 0.3205, 0.1744, 0.9187], ["O", 0.8305, 0.166, 0.9621]]}, "definitions": "The barrier for holes is the channel's valence edge less the insulator's, and that for electrons is the insulator's conduction edge less the channel's. By our own rule, the glass's valence edge passes over one filled level for every 20 anions, which in oxides usually puts it 0.2 to 0.7 eV under the highest, and with nitrogen can put it further. Its conduction edge passes over up to as many empty levels that are spread over fewer than ten atoms.", "run_times": ["r²SCAN and HSE06 on the channel's crystal in our DFT code (4 atoms): 11 s on 16 vCPUs (Intel Xeon).", "melt, quench and vibrations of the glass with PET-MAD, 6 runs (100 atoms): 1,062 to 2,662 s each on 4 vCPUs (AMD EPYC, Intel Xeon).", "r²SCAN relaxation of the glass in our DFT code, 6 runs (100 atoms): 320 to 620 s each on 16 vCPUs (Intel Xeon).", "levels of the glass in our DFT code, once with HSE06 and twice with dielectric-dependent PBE0, 6 runs (100 atoms): 466 to 800 s each on 16 vCPUs (Intel Xeon).", "melt and quench of the insulator on the channel with PET-MAD, 10 runs (284 atoms): 561 to 2,391 s each on 16 vCPUs (AMD EPYC, Intel Xeon).", "r²SCAN relaxation of the stack in our DFT code, 10 runs (374 atoms): 471 to 1,195 s each on 16 vCPUs (Intel Xeon)."]}